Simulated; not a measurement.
{"reaction": "Hf(MeCp)Cl3 → Hf(MeCp)Cl2 + Cl", "what": "Loss of Cl from trichloro(methylcyclopentadienyl)hafnium as a radical, in the gas", "ligands": {"MeCp": "methylcyclopentadienyl"}, "about": "Each species is calculated as one uncharged molecule in vacuum, in its lowest form found, whatever its form in a real solid, liquid or vapour. Molecules are chosen to fill series, and some have never been made.", "series": ["Loss of Cl from M(MeCp)Cl3 as a radical, in the gas", "Loss of X from Hf(MeCp)X3 as a radical, in the gas", "Loss of Cl from HfCl3Z as a radical, in the gas"], "method": {"program": "The DFT code, in Gaussian basis sets, with all electrons and scalar relativity (X2C).", "structures": "Shapes, conformers and spins were searched with the learned potential OrbMol-v2. The lowest few of each spin were then relaxed in PBE0-D3(BJ), which also gave the harmonic vibrations. That used x2c-TZVPPall on C and H, and the energies' basis on other atoms.", "energies": "Single points on those structures, each with a search for lower electronic states, in x2c-TZVPPall (quadruple zeta from K on) with added diffuse functions, and with no counterpoise correction. Open shells are unrestricted, and so is a singlet where that lowers it. Each species has the spin that is lowest in ωB97M-V, which is the main method. ωB97M(2) is a double hybrid. Its second-order term can fail badly for a partly filled d shell, above all in the first row.", "CCSD(T)": "On restricted Hartree–Fock orbitals, in x2c-TZVPPall, plus MP2's change on going to x2c-QZVPPall with added diffuse functions. Hf to Hg instead have cc-pwCVTZ-PP and cc-pwCVQZ-PP, with core potentials. The valence is correlated, with any shells just under it, and the rest is frozen. It isn't extrapolated to a complete basis.", "thermal_terms": "An ideal gas at 1 bar, of rigid rotors with PBE0-D3(BJ)'s unscaled harmonic vibrations. The entropy of modes under about 100 cm⁻¹ is damped by Grimme's formula. Only one conformer counts, so entropies and free energies of floppy molecules are rough. All the methods share these terms, and the spin–orbit shift.", "charges_and_bond_orders": "Intrinsic charges and spin populations come from the DFT code's own form of intrinsic atomic orbitals, and bond orders are Wiberg–Mayer indices in similar orbitals.", "spin_orbit_coupling": "Its shift is that of self-consistent two-component PBE0, in a triple-zeta basis with spin–orbit core potentials on heavy atoms. A light degenerate radical has its first-order lowering instead, and a free F, Cl or Br atom has its hydride's shift plus that lowering (an atom's from the DFT code's built-in PBE atom)."}, "check_against_measurements": "This reaction counts as unchecked, as the check had too few cases like it. On 30 measured transition metals' bond enthalpies (nearly all to F, Cl or methyl, and none of them to Zr or Hf), ωB97M-V is off by a mean of 18 kJ/mol (4.8%), and passes the marks that were set beforehand.", "check_of_the_search": "Of 139 random reactions that were searched again, with 2.5 times the effort and other random starts, 0 of 263 species and 2 of 32 saddles came out over 4 kJ/mol lower. The largest fall in a barrier was 41 kJ/mol (13%). The reaction enthalpies moved by a mean of 0.1 kJ/mol (0.04%). That leaves out 1 whose repeat hadn't ended.", "products_less_reactants": {"enthalpy_at_298_K_kJ_per_mol": {"ωB97M-V": 490.5, "PBE0-D3(BJ)": 484.5, "r²SCAN-D4": 487.9, "ωB97M(2)": 489.9, "CCSD(T)": 486.7}, "agreement": "The 5 values agree on its sign. They span 6 kJ/mol, or 1% of ωB97M-V's.", "its_parts_kJ_per_mol": {"ωB97M-V electronic energy": 497.9, "spin–orbit shift": -4.1, "PBE0-D3(BJ) zero-point energy": -5.5, "heating to 298 K": 2.1}, "PBE0-D3(BJ)_entropy_at_298_K_J_per_mol_K": 143, "ωB97M-V_Gibbs_energy_at_1_bar_kJ_per_mol": {"298 K": 448, "500 K": 419, "700 K": 391}, "D3(BJ)_dispersion's_part_of_PBE0's_value_kJ_per_mol": 11.9}, "the_broken_bond_in_PBE0-D3(BJ)": {"ligand": "Cl", "distances_Å": {"Hf–Cl": 2.342}, "bond_order": 1.0, "relaxed_force_constant_N_per_m": 225, "ligand's_intrinsic_charge_e": -0.35, "ligand's_Bader_charge_e": -0.64, "electronic_energy_to_part_the_unrelaxed_fragments_kJ_per_mol": 526, "their_relaxation_afterwards_kJ_per_mol": {"the rest": -34, "the ligand": 0}}, "ceilings_on_the_rate": {"method": "A rough ceiling, as no path was searched: the equilibrium constant, times the rate at which the two products would rejoin if every collision of hard spheres 5 Å across did so, and at most kT/h. A barrier to rejoining, a change of spin or the need to line up makes the real rate lower, perhaps by powers of ten. It's the forward rate alone, in the high-pressure limit, so a small molecule at a reactor's pressure can be far slower, and a surface far faster. The rates aren't checked against measurements, and an error of 10 kJ/mol changes one 8-fold at 300 °C. The methods share their entropies, whose error can be tenfold too, and isn't in the spread.", "200 °C": {"log10_of_the_rate_per_s": {"ωB97M-V": -36.9, "PBE0-D3(BJ)": -36.2, "r²SCAN-D4": -36.6, "ωB97M(2)": -36.8, "CCSD(T)": -36.4}, "spread_across_methods_in_powers_of_ten": 0.7, "in_ωB97M-V": {"set_by": "the products' parting", "ΔH_kJ_per_mol": 491, "log10_of_the_prefactor_of_exp(−ΔH/RT)_per_s": 17.3}}, "300 °C": {"log10_of_the_rate_per_s": {"ωB97M-V": -27.5, "PBE0-D3(BJ)": -26.9, "r²SCAN-D4": -27.2, "ωB97M(2)": -27.4, "CCSD(T)": -27.1}, "spread_across_methods_in_powers_of_ten": 0.6, "in_ωB97M-V": {"set_by": "the products' parting", "ΔH_kJ_per_mol": 490, "log10_of_the_prefactor_of_exp(−ΔH/RT)_per_s": 17.2}}, "400 °C": {"log10_of_the_rate_per_s": {"ωB97M-V": -20.9, "PBE0-D3(BJ)": -20.4, "r²SCAN-D4": -20.7, "ωB97M(2)": -20.8, "CCSD(T)": -20.6}, "spread_across_methods_in_powers_of_ten": 0.5, "in_ωB97M-V": {"set_by": "the products' parting", "ΔH_kJ_per_mol": 490, "log10_of_the_prefactor_of_exp(−ΔH/RT)_per_s": 17.2}}}, "species": [{"species": "Hf(MeCp)Cl3", "name": "trichloro(methylcyclopentadienyl)hafnium", "formula": "C6H7Cl3Hf", "spin": "singlet", "starts_relaxed": {"by the learned potential": 24, "by DFT, until clearly higher": 3}, "in_PBE0-D3(BJ)": {"bonds_to_the_centre": [{"ligand": "MeCp", "count": 1, "binds": "by 5 of its 5 possible donor atoms", "distances_Å": {"Hf–C": [2.462, 2.465, 2.471, 2.471, 2.483]}, "sum_of_those_bonds'_orders": 1.29, "ligand's_intrinsic_charge_e": -0.19}, {"ligand": "Cl", "count": 3, "distances_Å": {"Hf–Cl": 2.338}, "bond_order": 1.01, "relaxed_force_constant_N_per_m": 228, "ligand's_intrinsic_charge_e": -0.34}], "angles_degrees": {"Cl–Hf–Cl": [104, 105, 106], "Cl–Hf–MeCp": [113, 114]}, "centre's_charge_e": {"intrinsic": 1.23, "Bader": 2.35}, "dipole_moment_D": 4.35, "highest_filled_level_eV": -7.67, "orbital_gap_eV": 6.08, "zero_point_energy_kJ_per_mol": 304.6, "entropy_at_298_K_J_per_mol_K": 469, "strongest_harmonic_infrared_bands_[cm⁻¹,km/mol]": [[363, 157], [370, 35], [840, 98], [905, 25], [3053, 15]], "atoms_Å": "Hf 0.000 0.000 0.000; C 1.085 -1.323 -1.783; C 0.736 -2.245 -0.765; C -0.251 -3.357 -0.875; C 1.513 -1.917 0.372; C 2.326 -0.806 0.060; C 2.061 -0.439 -1.278; H 0.647 -1.289 -2.768; H -0.708 -3.578 0.090; H -1.045 -3.111 -1.581; H 0.241 -4.266 -1.228; H 1.464 -2.417 1.326; H 3.004 -0.303 0.732; H 2.500 0.394 -1.804; Cl 0.712 2.210 0.277; Cl -0.934 -0.618 2.056; Cl -1.829 0.102 -1.459"}}, {"species": "Hf(MeCp)Cl2", "name": "dichloro(methylcyclopentadienyl)hafnium", "formula": "C6H7Cl2Hf", "spin": "doublet", "⟨S²⟩_in_ωB97M-V": 0.752, "starts_relaxed": {"by the learned potential": 24, "by DFT, until clearly higher": 1}, "in_PBE0-D3(BJ)": {"bonds_to_the_centre": [{"ligand": "MeCp", "count": 1, "binds": "by 5 of its 5 possible donor atoms", "distances_Å": {"Hf–C": [2.416, 2.422, 2.426, 2.479, 2.501]}, "sum_of_those_bonds'_orders": 1.39, "ligand's_intrinsic_charge_e": -0.26}, {"ligand": "Cl", "count": 2, "distances_Å": {"Hf–Cl": 2.338}, "bond_order": 1.0, "relaxed_force_constant_N_per_m": 225, "ligand's_intrinsic_charge_e": -0.36}], "angles_degrees": {"Cl–Hf–Cl": [117], "Cl–Hf–MeCp": [119, 125]}, "centre's_charge_e": {"intrinsic": 1.0, "Bader": 1.89}, "centre's_intrinsic_spin_population": 0.98, "dipole_moment_D": 3.57, "highest_filled_level_eV": -5.1, "orbital_gap_eV": 3.31, "zero_point_energy_kJ_per_mol": 299.1, "entropy_at_298_K_J_per_mol_K": 447, "strongest_harmonic_infrared_bands_[cm⁻¹,km/mol]": [[354, 35], [364, 74], [812, 58], [1052, 20], [3052, 18]], "atoms_Å": "Hf 0.000 0.000 0.000; C -1.600 0.700 -1.684; C -0.775 -0.234 -2.366; C 0.118 0.061 -3.522; C -0.955 -1.482 -1.743; C -1.894 -1.342 -0.689; C -2.319 0.007 -0.677; H -1.701 1.745 -1.936; H -0.431 -0.045 -4.461; H 0.503 1.080 -3.477; H 0.968 -0.621 -3.550; H -0.426 -2.388 -1.999; H -2.253 -2.133 -0.049; H -3.021 0.445 0.015; Cl -0.389 1.075 2.040; Cl 2.219 -0.585 -0.478"}}, {"species": "Cl", "name": "chlorine atom", "formula": "Cl", "smiles": "[Cl]", "spin": "doublet", "⟨S²⟩_in_ωB97M-V": 0.752}], "run_times": ["search over shapes, conformers and spins, with the learned potential OrbMol-v2, 2 runs (16 to 17 atoms): 44 to 113 s each on 4 vCPUs (AMD EPYC).", "PBE0-D3(BJ) relaxations and vibrations, in the DFT code, 2 runs (16 to 17 atoms): 689 to 730 s each on 8 vCPUs (AMD EPYC).", "single points in four functionals, with PBE0's charges and bond orders, in the DFT code, 2 runs (16 to 17 atoms): 202 to 468 s each on 8 vCPUs (AMD EPYC).", "PBE0-D3(BJ) relaxations and vibrations, in the DFT code (1 atoms): 5 s on 4 vCPUs (Intel Xeon).", "single points in four functionals, with PBE0's charges and bond orders, in the DFT code (1 atoms): 7 s on 4 vCPUs (Intel Xeon).", "PBE0 single points without and with spin–orbit coupling, in the DFT code, 2 runs (16 to 17 atoms): 21 to 148 s each on 8 vCPUs (AMD EPYC).", "CCSD(T) in a triple-zeta basis, and MP2 in a quadruple-zeta one, in the DFT code (17 atoms): 640 s on 32 vCPUs (AMD EPYC).", "CCSD(T) in a triple-zeta basis, and MP2 in a quadruple-zeta one, in the DFT code (16 atoms): 67 s on one H200.", "PBE0 single points without and with spin–orbit coupling, in the DFT code (2 atoms): 3 s on 4 vCPUs (AMD EPYC).", "CCSD(T) in a triple-zeta basis, and MP2 in a quadruple-zeta one, in the DFT code (1 atoms): 4 s on 4 vCPUs (AMD EPYC).", "PBE0-D3(BJ) single points of the two unrelaxed fragments, in the DFT code (16 atoms): 36 s on 8 vCPUs (AMD EPYC)."]}